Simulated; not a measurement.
{"formula": "NiFe2V3(PO4)6", "space_group": "P1", "property": "effective masses", "method": {"name": "r²SCAN+U without spin–orbit coupling or phonons, as the bare bands' conductivity masses, averaged over each edge's carriers at 300 K", "program": "The DFT code and BoltzTraP2 26.3.1"}, "notes": ["A carrier's mass is the harmonic mean over directions.", "The distance to the next band is the least at one k-point, among the states within 0.1 eV of the edge.", "A density-of-states mass is that of one band with both spins which would hold as many carriers.", "The moments are held in their order, which a real crystal may have lost at 300 K. Another order, even of nearly the same energy, can halve or double a heavy mass.", "Values are capped at 50 mₑ. A heavier mass is only rough, and the interpolation's noise can make it far too light.", "These masses can depend strongly on the U, and with the same U two codes differed by a quarter in one of our tests. Real carriers in such a crystal may hop as small polarons, which are left out.", "Coordinates of k are in the reciprocal axes of the conventional cell.", "The remaining notes are on the crystal's structure and ground state.", "In our tests on oxides, the gap in r²SCAN with a U missed measured ones by 0.5 eV on average, and was about as often too wide as too narrow.", "r²SCAN+U can choose the wrong magnetic order, or give one to a crystal that really has none.", "With a U, an order of the d orbitals can distort a crystal far more than it really does."], "caution": "Some of these results are doubtful; see the notes after them.", "values": {"electron_mass_mₑ": 33, "electron_masses_by_direction_mₑ": {"at 16° from c": 28, "at 12° from the normal to the bc plane": 33, "at 16° from the normal to the ac plane": 39}, "electron_density_of_states_mass_mₑ": 19, "effective_density_of_conduction_states_at_300_K_per_cm3": 2e+21, "conduction_bottom_at": "zone-boundary point k = (0, 0.5, 0.5)", "distance_to_the_next_conduction_band_of_its_spin_eV": 0.0, "distance_to_the_conduction_bottom_of_the_other_spin_eV": 0.0, "hole_mass_mₑ": "over 50", "hole_masses_by_direction_mₑ": {"at 18° from [1−10]": "over 50", "at 11° from [101]": "over 50", "at 18° from the normal to the ab plane": "over 50"}, "hole_density_of_states_mass_mₑ": 15, "effective_density_of_valence_states_at_300_K_per_cm3": 1.5e+21, "valence_top_at": "Γ", "distance_to_the_next_valence_band_of_its_spin_eV": 0.54, "distance_to_the_valence_top_of_the_other_spin_eV": 0.47}, "structure": {"cell": {"a": 8.345, "b": 8.426, "c": 8.431, "alpha": 60.79, "beta": 61.11, "gamma": 61.13}, "sites": [["Ni", "1a", 0, 0, 0], ["Fe", "1a", 0.3618, 0.3612, 0.3599], ["Fe", "1a", 0.8625, 0.8615, 0.8606], ["V", "1a", 0.2165, 0.2134, 0.2152], ["V", "1a", 0.5043, 0.5044, 0.5031], ["V", "1a", 0.7189, 0.7163, 0.7171], ["P", "1a", 0.1085, 0.3994, 0.8153], ["P", "1a", 0.3197, 0.9007, 0.6065], ["P", "1a", 0.4026, 0.8169, 0.1059], ["P", "1a", 0.607, 0.3188, 0.9018], ["P", "1a", 0.8153, 0.1073, 0.3997], ["P", "1a", 0.9036, 0.6065, 0.32], ["O", "1a", 0.0556, 0.2432, 0.8383], ["O", "1a", 0.1024, 0.4449, 0.3052], ["O", "1a", 0.126, 0.9021, 0.764], ["O", "1a", 0.1694, 0.3608, 0.9808], ["O", "1a", 0.2465, 0.8402, 0.0513], ["O", "1a", 0.2705, 0.4355, 0.617], ["O", "1a", 0.3062, 0.097, 0.4429], ["O", "1a", 0.3622, 0.9824, 0.167], ["O", "1a", 0.3773, 0.7458, 0.5261], ["O", "1a", 0.4339, 0.6204, 0.2705], ["O", "1a", 0.4437, 0.3023, 0.0991], ["O", "1a", 0.4813, 0.8625, 0.6728], ["O", "1a", 0.5263, 0.374, 0.7465], ["O", "1a", 0.6019, 0.8062, 0.9426], ["O", "1a", 0.6165, 0.2697, 0.4316], ["O", "1a", 0.6704, 0.4814, 0.864], ["O", "1a", 0.7493, 0.5223, 0.3756], ["O", "1a", 0.7651, 0.1271, 0.906], ["O", "1a", 0.8072, 0.9422, 0.5961], ["O", "1a", 0.8417, 0.055, 0.2427], ["O", "1a", 0.8627, 0.6695, 0.4828], ["O", "1a", 0.902, 0.7666, 0.13], ["O", "1a", 0.944, 0.5972, 0.8033], ["O", "1a", 0.9821, 0.1704, 0.3601]], "relaxed_in": "r²SCAN+U (U = 2.4 eV on Ni, 2.5 eV on Fe and 1 eV on V)", "starting_structure": "a calculated one from the Materials Project"}, "ground_state": {"method": "r²SCAN+U", "program": "dft", "energy_above_hull_meV_per_atom": 37, "magnetic_order": "ferrimagnetic", "kind_of_order_is_decided_in_this_method": false}, "notes_on_the_results": {"notes": ["Holes, whose edge lies at Γ: 220 mₑ at 18° from [1−10], 590 at 11° from [101] and 1100 at 18° from the normal to the ab plane, with a harmonic mean of 420. Their density-of-states mass, that of one band with both spins which would hold as many carriers as all their valleys do, is 15.2 mₑ. At the edge's own wavevector, the next band of its spin lies 0.56 eV lower. Among the states within 0.1 eV of the edge, that vertical distance falls to about 0.54 eV. The other spin's edge lies about 0.47 eV lower.", "HSE06 puts the conduction bottom at Γ, so the electrons' masses may differ from these.", "The gap of these bands, 0.66 eV, is well under HSE06's, 1.33, but HSE06 can overstate the gaps of such compounds, so either may be the nearer.", "The remaining notes are on the crystal's structure and ground state.", "The crystal's structure is within 0.1 Å of space group R3.", "The crystal's relaxation began in space group R3 with 36 atoms in the primitive cell, and didn't keep that symmetry.", "The magnetic order is undecided, since the lowest states are too close to rank with confidence.", "The gap depends on the order: in r²SCAN+U and on the same k-points, another state, with opposed spins and no net moment, has a gap that is 0.07 eV narrower."], "on_the_method": {"known_error": "We have no test on magnets or on bands as narrow as its electrons' and holes', whose masses depend strongly on the functional and the U, and whose real carriers often hop as small polarons."}}, "run_times": {"this_property": ["r²SCAN+U single point with band energies, 5 runs (36 atoms, 144 k-points, spin-polarised): from 2.1 min (bands at 1 k-point) to 7.4 min (bands at 320 k-points) on 16 vCPUs (AMD EPYC), summing to 25 min.", "BoltzTraP2, band interpolation and Boltzmann transport (36 atoms, 8 bands, 302 irreducible k-points): 4 s on 4 vCPUs (AMD EPYC).", "Together these used 6.6 vCPU-hours."]}}